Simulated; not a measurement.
{"formula": "Ba2HfTiN4", "space_group": "P4mm", "property": "orbital make-up of the electronic states", "method": {"name": "r²SCAN, with Löwdin's projections of the states", "program": "our DFT code", "known_error": "In our tests on 61 crystals, our DFT code and VASP agreed within 0.05 eV on a centre and 1 point on a share nine times in ten, but another choice of orbitals often changes a share by 10 to 60% of itself, and typically moves a centre by 0.1 eV, or by 0.3 for an early metal's d and 0.7 for a metal's p."}, "notes": ["Our DFT code projects the states on free atoms' orbitals, made orthogonal by Löwdin's method, and our own script averages over energy, so counts and shares are approximate.", "A shell's centre is the mean energy of the middle 80% of its filled states, over all its element's atoms, and its marks are the means around their 10% and 90% points. Its count includes its share of the bonds, so a formally empty shell has one too.", "What a shell has below the lowest energy that is counted, as in the 2s bands of N, O and F, is left out, so its count can be short.", "Energies are from the valence-band top, and states are counted down to −12 eV, or −17 for Ba 5p. A shell may have gaps between its marks, so its centre is a mean and needn't be a level. Weight in a distant band can pull a mark far out, and the centre too.", "The shares of the highest filled and the lowest empty state are means over any states that are degenerate with them. Those within 0.3 eV can differ, since a flatter band nearby can outweigh that state.", "The rest of the states lies in shells that aren't named, such as most elements' outer s, or in no orbital, as between the atoms. Most metals' empty p shells aren't projected on, so their neighbours' counts and shares take in part of that weight.", "The empty d shell of Ba is projected on for the shares, and not for the counts.", "The d shell of Ba is wide enough to take in part of the neighbours' states, so its weight in the filled states can be too high.", "These states are calculated without spin–orbit coupling, which would split Ba 5p and Hf 5d.", "The remaining notes are on the crystal's structure and ground state.", "The gap in r²SCAN is typically 20 to 30% too narrow, by our tests."], "structure": {"cell": {"a": 4.055, "c": 8.242}, "sites": [["Ba", "1a", 0, 0, 0], ["Ba", "1b", 0.5, 0.5, 0.3194], ["Hf", "1a", 0, 0, 0.5911], ["Ti", "1b", 0.5, 0.5, 0.7571], ["N", "1a", 0, 0, 0.3499], ["N", "1b", 0.5, 0.5, 0.976], ["N", "2c", 0.5, 0, 0.6834]], "relaxed_in": "r²SCAN", "starting_structure": "a calculated one from the Open Quantum Materials Database"}, "values": {"filled_shells": {"Ba 5p": {"electrons_per_atom": 5.9, "centre_eV": -12.24, "lower_mark_eV": -13.6, "upper_mark_eV": -11.1}, "Hf 5d": {"electrons_per_atom": 2.2, "centre_eV": -2.76, "lower_mark_eV": -5.3, "upper_mark_eV": -1.0}, "Ti 3d": {"electrons_per_atom": 2.3, "centre_eV": -2.56, "lower_mark_eV": -4.3, "upper_mark_eV": -1.3}, "N 2p": {"electrons_per_atom": 4.3, "centre_eV": -1.97, "lower_mark_eV": -3.8, "upper_mark_eV": -0.6}}, "shares_within_0.3_eV_of_the_valence_band_top_percent": {"N 2p": 85, "Ba 5d": 5, "Hf 5d": 3, "Ti 3d": 1, "the rest": 6}, "shares_within_0.3_eV_of_the_conduction_band_bottom_percent": {"Ti 3d": 69, "Hf 5d": 23, "N 2p": 6, "Ba 5d": 1, "the rest": 1}, "shares_of_the_highest_filled_state_percent": {"N 2p": 83, "Ba 5d": 4, "Hf 5d": 4, "Ti 3d": 1, "the rest": 7}, "shares_of_the_lowest_empty_state_percent": {"Ti 3d": 71, "Hf 5d": 26, "Ba 5d": 2, "the rest": 1}}, "ground_state": {"method": "r²SCAN", "program": "our DFT code", "energy_above_hull_meV_per_atom": 6, "magnetic_order": "none"}, "notes_on_the_results": {"notes": ["The highest energy at which Ba 5p holds most of the states is −11.22 eV, with no empty range between that and the next filled states."]}, "run_times": {"this_property": ["Our DFT code, r²SCAN single point with density of states, 2 runs (8 atoms, 108 k-points, 1,372-point k-mesh for the density of states): 14 to 17 s each on 16 vCPUs (AMD EPYC).", "Of these, the runs added for the analysis of the shells (methods run: r²SCAN) used 3.7 vCPU-minutes.", "Of these, the runs added for the analysis of the band edges (methods run: r²SCAN) used 4.5 vCPU-minutes.", "A calculation may also rest on runs that weren't added for it."]}}